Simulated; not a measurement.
{"formula": "CsHS2O6F2", "space_group": "C2/c", "property": "band gap", "method": {"name": "HSE06, without phonons or spin–orbit coupling, but for the values that name the coupling", "program": "dft"}, "notes": ["Coordinates of k are in the reciprocal axes of the conventional cell."], "structure": {"cell": {"a": 13.642, "b": 7.655, "c": 9.483, "beta": 129.38}, "sites": [["Cs", "4e", 0, 0.1156, 0.25], ["H", "4c", 0.25, 0.25, 0], ["S", "8f", 0.1711, 0.3474, 0.7179], ["O", "8f", 0.0768, 0.2142, 0.6455], ["O", "8f", 0.2193, 0.3853, 0.6245], ["O", "8f", 0.2263, 0.1641, 0.0811], ["F", "8f", 0.1015, 0.4784, 0.2015]], "relaxed_in": "r²SCAN", "starting_structure": "a calculated one from the Materials Project"}, "values": {"band_gap_eV": 7.81, "gap_type": "indirect, but nearly direct", "valence_top_at": "zone-boundary point k = (1, 0, 0)", "conduction_bottom_at": "Γ", "least_direct_gap_eV": 7.82, "least_direct_gap_at": "Γ", "band_gap_with_spin_orbit_eV": 7.81}, "ground_state": {"method": "r²SCAN", "program": "dft", "energy_above_hull_meV_per_atom": 0, "band_gap_eV": 6.64, "magnetic_order": "none"}, "notes_on_the_results": {"notes": ["Spin–orbit coupling doesn't change the gap in r²SCAN on this structure, and so is taken not to change HSE06's."], "on_the_method": {"known_error": "In our tests on 19 crystals other than halides to which it gave over 6 eV, HSE06 missed the measured gap, mostly an edge of absorption, by 0.65 eV on average, and was usually too narrow."}}, "run_times": {"this_property": ["HSE06 single point with band energies (24 atoms, 16 k-points, bands at 5 k-points): 26 s on 16 vCPUs (AMD EPYC).", "r²SCAN+SOC single point with band energies (24 atoms, 3×3×3 k-mesh, with a search for the band edges over many further k-points): 22 s on 16 vCPUs (AMD EPYC).", "Together these used 13 vCPU-minutes.", "Of these, the runs added for a study of the band edges with spin–orbit coupling (methods run: r²SCAN+SOC) used 5.9 vCPU-minutes.", "A calculation may also rest on runs that weren't added for it."]}}